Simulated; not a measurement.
{"formula": "RbPb2F7", "space_group": "Cmmm", "property": "plasma frequency and Fermi velocity", "method": {"name": "r²SCAN", "program": "The DFT code and BoltzTraP2 26.3.1", "known_error": "In our tests on 28 metals, its plasma frequencies missed the measured ones by 13% in the median and were mostly too high, most of all in the magnets Fe and FeSn, at 1.7 and 2.6 times the measured."}, "notes": ["BoltzTraP2 interpolated the bands from 204 irreducible k-points. The sums over the Fermi surface are at 300 K, without spin–orbit coupling. The plasma frequency is Drude's, unscreened. All electrons are taken to have one mean free path λ, which isn't calculated. Correlations that make electrons heavier are left out."], "caution": "The crystal's structure or ground state is in some doubt; see the notes after the results.", "values": {"plasma_frequency_eV": 2.44, "rms_fermi_velocity_1e5_m_per_s": 4.21, "resistivity_times_mean_free_path_1e-16_ohm_m2": 36.8, "lowest_plasma_frequency_eV": 1.56, "highest_plasma_frequency_eV": 3.35, "resistivity_times_mean_free_path_along_best_axis_1e-16_ohm_m2": 21.2, "resistivity_times_mean_free_path_along_worst_axis_1e-16_ohm_m2": 74.6}, "structure": {"cell": {"a": 7.209, "b": 11.476, "c": 4.443}, "sites": [["Rb", "2a", 0, 0, 0], ["Pb", "4j", 0, 0.3056, 0.5], ["F", "2c", 0.5, 0, 0.5], ["F", "4i", 0, 0.2909, 0], ["F", "8q", 0.1874, 0.1438, 0.5]], "relaxed_in": "r²SCAN", "starting_structure": "a calculated one from the Alexandria database"}, "ground_state": {"method": "r²SCAN", "program": "dft", "energy_above_hull_meV_per_atom": 92, "magnetic_order": "none"}, "notes_on_the_results": {"notes": ["The plasma frequency is 3.35 eV along c, 2.04 along b and 1.56 along a, with a root mean square of 2.44. On their own k-mesh, these sums have 0.24 states per eV and atom at the Fermi level.", "The resistivity times λ is 21.2 × 10⁻¹⁶ Ω m² along c, 47.6 along b and 74.6 along a, with a harmonic mean of 36.8.", "The remaining notes are on the crystal's structure and ground state.", "In our runs, under 1% of the halogen-rich crystals that began from a measured structure were metals without moments. So the real crystal may distort, split its valences or take moments, and have a gap, though HSE06 seldom opened one in such a metal's own structure."]}, "run_times": {"this_property": ["r²SCAN single point with band energies, 3 runs (10 atoms, 240 k-points): from 5 s (bands at 320 k-points) to 8 s (bands at 81 k-points) on 16 vCPUs, summing to 20 s.", "BoltzTraP2, band interpolation and Boltzmann transport, 2 runs (10 atoms, 2 bands): 2 s (81 irreducible k-points) and 2 s (204 irreducible k-points) on 4 vCPUs (AMD EPYC).", "Together these used 5.6 vCPU-minutes."]}}